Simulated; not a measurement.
{"formula": "NbFe2B", "space_group": "Cmcm", "property": "orbital make-up of the electronic states", "method": {"name": "r²SCAN, with Löwdin's projections of the states", "program": "our DFT code", "known_error": "In our tests on 61 crystals, our DFT code and VASP agreed within 0.05 eV on a centre and 1 point on a share nine times in ten, but another choice of orbitals often changes a share by 10 to 60% of itself, and typically moves a centre by 0.1 eV, or by 0.3 for an early metal's d and 0.7 for a metal's p."}, "notes": ["Our DFT code projects the states on free atoms' orbitals, made orthogonal by Löwdin's method, and our own script averages over energy, so counts and shares are approximate.", "A shell's centre is the mean energy of the middle 80% of its filled states, over all its element's atoms, and its marks are the means around their 10% and 90% points. Its count includes its share of the bonds, so a formally empty shell has one too.", "Energies are from the Fermi level, and states are counted down to −12 eV, or −17 for Nb 4d and B 2p. A shell may have gaps between its marks, so its centre is a mean and needn't be a level. Weight in a distant band can pull a mark far out, and the centre too.", "Densities of states are of both spins, and are converged to about 5%, except beside narrow peaks and in dips. Those at the Fermi level are averaged over about 0.1 eV, so beside a steep edge they take in its tail.", "The rest of the states lies in shells that aren't named, such as most elements' outer s, or in no orbital, as between the atoms. Most metals' empty p shells aren't projected on, so their neighbours' counts and shares take in part of that weight.", "The remaining notes are on the crystal's structure and ground state.", "r²SCAN puts the magnetic metals Cr, Fe and Co too low in energy beside many of their compounds, so one that has been made can seem unstable, most of all where that element is among its competing phases.", "r²SCAN can give a metal moments that are too large, or that the real one lacks, and can choose the wrong order."], "caution": "The crystal's structure or ground state is in some doubt; see the notes after the results.", "structure": {"cell": {"a": 3.097, "b": 8.785, "c": 6.589}, "sites": [["Nb", "4c", 0, 0.0541, 0.25], ["Fe", "8f", 0, 0.3478, 0.0543], ["B", "4c", 0, 0.7693, 0.25]], "relaxed_in": "r²SCAN", "starting_structure": "a calculated one from the Alexandria database"}, "values": {"filled_shells": {"Nb 4d": {"electrons_per_atom": 4.3, "centre_eV": -2.75, "lower_mark_eV": -6.0, "upper_mark_eV": -0.7}, "Fe 3d": {"electrons_per_atom": 6.7, "centre_eV": -2.66, "lower_mark_eV": -4.8, "upper_mark_eV": -0.9}, "B 2p": {"electrons_per_atom": 2.7, "centre_eV": -4.07, "lower_mark_eV": -6.1, "upper_mark_eV": -1.5}}, "states_at_the_fermi_level_per_eV_per_atom": 0.62, "mean_states_per_eV_per_atom_in_ranges_from_the_fermi_level": {"−1.5 to 0 eV": 0.77, "−0.3 to 0 eV": 0.54, "0 to 0.3 eV": 0.6, "0 to 1.5 eV": 0.61}, "shares_at_the_fermi_level_percent": {"Fe 3d": 64, "Nb 4d": 25, "B 2p": 6, "the rest": 5}, "states_at_the_fermi_level_per_eV_per_atom_of_its_element": {"Nb 4d": 0.63, "Fe 3d": 0.79, "B 2p": 0.14}}, "ground_state": {"method": "r²SCAN", "program": "our DFT code", "energy_above_hull_meV_per_atom": 111, "magnetic_order": "antiferromagnetic"}, "notes_on_the_results": {"notes": ["Within 1.5 eV of the Fermi level the density of states, per eV and atom and averaged over about 0.1 eV, is highest (1.41) at the lower end of that range. Within 1.5 eV of the Fermi level it is lowest (0.39) at −0.30 eV.", "The remaining notes are on the crystal's structure and ground state.", "Against the structure on which the magnetic orders were first compared, the lowest one's relaxation strains the crystal by up to 1.1% and shifts atoms by up to 0.07 Å."]}, "run_times": {"this_property": ["Our DFT code, r²SCAN single point with density of states (16 atoms, 264 k-points, 1,680-point k-mesh for the density of states, spin-polarised): 66 s on 16 vCPUs (AMD EPYC)."]}}